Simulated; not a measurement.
{"formula": "Fe2Al", "space_group": "Cmcm", "property": "optical response and colour of a metal", "method": {"name": "r²SCAN", "program": "dft", "known_error": "In our tests on 21 metals, its reflectance near 633 nm missed the measured one by 4 percentage points in the median, but by 19 to 28 in copper, TiN and AuAl₂, and in an earlier test by 38 in VN."}, "notes": ["The spectrum is that of independent particles, without local fields or spin–orbit coupling. The free electrons' damping isn't calculated, but taken as 0.1 eV. The transitions between bands are smeared by 0.1 eV, and their lifetimes, which would smooth peaks and dips, are left out.", "A reflectance is a flat surface's at normal incidence, and the colour is that of its mirror reflection in daylight. They and ε are means over polarisations. The film is free-standing and has that mean ε, and the sunlight is AM1.5G. The sphere is far smaller than the wavelength, and a value for a range is a mean over photon energy.", "These are the figures of the magnetic order that is given, and can change much with that order. The plasma energy and colour can be far off if the moments are false.", "The lowest plasmon is taken as the first energy at which ε₁ rises through zero with an ε₂ under 2, or under 5 if that zero is sharp. The strongest peak of energy loss can lie far higher. Over 8 eV ε₁ often grazes zero, so the plasmon can be many eV wide, and another zero could have counted. Its energy hasn't been tested against measurement.", "The remaining notes are on the crystal's structure and ground state.", "r²SCAN puts the magnetic metals Cr, Fe and Co too low in energy beside many of their compounds, so one that has been made can seem unstable, most of all where that element is among its competing phases.", "r²SCAN can give a metal moments that are too large, or that the real one lacks, and can choose the wrong order."], "values": {"unscreened_plasma_energy_of_free_electrons_eV": 5.33, "least_unscreened_plasma_energy_over_polarisations_eV": 5.01, "polarisation_of_plasmon_and_onset": "along a", "lowest_plasmon_eV": 18.3, "interband_onset_eV": null, "reflectance_percent": {"450 nm": 47, "550 nm": 50, "633 nm": 53, "650 nm": 55}, "permittivity_at_633_nm": {"ε1": -3.5, "ε2": 13}, "interband_ε2": {"0.5 eV": 76, "0.75 eV": 50, "1 eV": 32, "1.25 eV": 20, "1.5 eV": 15, "2 eV": 13, "3 eV": 11, "5 eV": 6.6}, "plasmonic_quality_−ε1/ε2_at_633_nm": 0.26, "colour_CIELAB": {"L*": 76, "a*": 1, "b*": 3, "C*": 4}, "sunlight_absorbed_by_an_opaque_piece_percent": 37, "daylight_through_a_10_nm_film_percent": 32, "width_of_hyperbolic_range_eV": 0.0, "absorption_of_a_small_sphere_in_water_um2_per_um3": {"400 to 700 nm": 20, "700 to 1350 nm": 5.9}, "mean_interband_ε2_from_800_to_2500_nm": 36}, "structure": {"cell": {"a": 3.169, "b": 11.733, "c": 4.011}, "sites": [["Fe", "4c", 0, 0.0779, 0.25], ["Fe", "4c", 0, 0.7402, 0.25], ["Al", "4c", 0, 0.4084, 0.25]], "relaxed_in": "r²SCAN", "starting_structure": "a calculated one from the Alexandria database"}, "ground_state": {"method": "r²SCAN", "program": "dft", "energy_above_hull_meV_per_atom": 44, "magnetic_order": "ferromagnetic"}, "notes_on_the_results": {"notes": ["The free electrons' plasma energy is 5.33 eV (5.7 along a, 5.0 along b and 5.2 along c). The plasmon is given for light polarised along a, where the crystal conducts best. That polarisation's ε₁ first rises through zero at 2.97 eV, but with an ε₂ of 10 that is too damped to count as a plasmon. The lowest zero that is sharp, or has little loss, is the plasmon at 18.30 eV.", "Up to 8 eV, the mean ε₂ of the transitions between bands has local peaks of 7.3 at 6.3 eV and 8.6 at 7.5 eV. For light polarised along a, the ε₂ of the transitions between bands is already over 1 at 0.3 eV, the lowest energy that is looked at, so no onset is given. A clear window, in which it stays under 1 just above the plasmon, is looked for only where the plasmon lies under 5 eV.", "At 633 nm, depending on the polarisation, it reflects 53% along a, 55% along b and 51% along c, a contrast of 5 points by the unrounded values.", "The absorption of a small sphere of it in water has no strong, clear peak between 0.5 and 5 eV, but rises to 68 μm² per μm³ by 5 eV. The sphere's plasmon needs ε₁ near −3.5 and a small ε₂.", "From 5.09 eV to 5.68 eV, ε₁ is negative for one polarisation and positive for another, and that is the widest of several such stretches. But to count as hyperbolic it has to be larger in size than ε₂ in both, and no such range is 0.05 eV wide. Within that stretch it comes nearest at 5.44 eV, where ε is 0.93 + 5.9i along a, −0.94 + 5.6i along b and 0.27 + 5.7i along c.", "The remaining notes are on the crystal's structure and ground state.", "The crystal lies 44 meV per atom above another structure of this formula, one from Alexandria in space group P-3m1."]}, "run_times": {"this_property": ["r²SCAN single point with independent-particle optics (6 atoms, 1,296 k-points, 87 bands, k·p interpolation between the k-points, spin-polarised): 59 s on 16 vCPUs (AMD EPYC)."]}}